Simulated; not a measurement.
{"formula": "LaScNpO6", "space_group": "P-31c", "property": "relaxed structure and formation energy", "method": {"name": "r²SCAN", "program": "dft", "known_error": "On compounds of Pa to Cm in our tests, with or without rVV10, it missed over 50 measured formation enthalpies by 0.07 to 0.08 eV per atom and 147 volumes by 2.2% on average."}, "notes": ["A learned potential took the relaxation's first steps, and DFT finished it. No distortion of lower symmetry was looked for, except any that an order of spins or orbitals brings, so the crystal may be unstable against one.", "The values with spin–orbit coupling rest on a further run, with no atom moved and the spins started along c. All the others leave it out. With Pa to Cm we haven't tested the coupling's effect on the formation energy against measurement, and it can differ much between functionals and between programs.", "The hull is built from a list of measured and predicted phases of these elements, in the same method. Most of those were relaxed by a learned potential and then loosely by DFT, which in a few left the potential's cell as it was.", "In our tests the cohesive energies of 22 transition metals missed by 0.4 eV per atom on average, and a compound carries its elements' errors in proportion.", "In our tests the cohesive energies of Th to Cm missed by up to 1 eV per atom.", "Our list of phases has no other structure of this formula, so none was compared.", "A partly filled 5f shell has several states in r²SCAN, and a calculation can end in one that is up to 0.1 eV per atom above the lowest, with another gap and another ranking of the magnetic orders.", "The moments on neptunium are the spins alone, without the orbital moment, which opposes the spin and is usually as large or larger. The real moments on neptunium, and their order, may be quite different, or they may vanish.", "Neptunium has no stable isotope, so this crystal is radioactive.", "With spin–orbit coupling a gap in r²SCAN is usually too narrow, so it needn't be nearer the real one than the gap without.", "r²SCAN can choose the wrong magnetic order, or give one to a crystal that really has none."], "caution": "Some of these results are doubtful; see the notes after them.", "values": {"formation_energy_eV_per_atom": -3.503, "energy_above_hull_meV_per_atom": 15, "cohesive_energy_eV_per_atom": 6.77, "band_gap_eV": 2.15, "gap_is_direct": true, "least_direct_gap_eV": 2.15, "density_g_per_cm3": 6.36, "volume_Å3_per_atom": 14.99, "magnetic_order": "ferromagnetic", "kind_of_order_is_decided_in_this_method": false, "net_moment_μB_per_formula_unit": 1.0, "formation_energy_with_spin_orbit_eV_per_atom": -3.537, "band_gap_with_spin_orbit_eV": 1.83, "dimensions_of_bonding": 3, "is_polar": false, "nearest_neighbours_Å": {"Np–O": 2.06, "Sc–O": 2.11, "La–O": 2.46}, "neighbours": {"La": "6 O at 2.46 Å [LaO₆ octahedron]", "Sc": "6 O at 2.11 Å [ScO₆ octahedron, angles 79 to 95°]", "Np": "6 O at 2.06 Å [NpO₆ octahedron, angles 81 to 94°]", "O": "1 Np at 2.06 Å, 1 Sc at 2.11 Å and 1 La at 2.46 Å"}, "shortest_distances_of_other_pairs_Å": {"Sc–Np": 3.2}, "lowest_mixture_of_other_formulas": [{"formula": "La2NpO6", "space_group": "Cc", "share_of_atoms": 0.5, "formation_energy_eV_per_atom": -3.532, "structure_is_by_analogy": true}, {"formula": "Sc2NpO6", "space_group": "P4_2/mnm", "share_of_atoms": 0.5, "formation_energy_eV_per_atom": -3.502, "structure_is_from": "Alexandria"}], "energy_above_that_mixture_meV_per_atom": 15}, "structure": {"cell": {"a": 5.545, "c": 10.13}, "sites": [["La", "2b", 0, 0, 0], ["Sc", "2c", "1/3", "2/3", 0.25], ["Np", "2d", "2/3", "1/3", 0.25], ["O", "12i", 0.0068, 0.3647, 0.6417]], "relaxed_in": "r²SCAN", "before_relaxation": {"source": "a calculated one from the Alexandria database", "space_group": "P-31c", "cell": {"a": 5.575, "c": 10.189}, "sites": [["La", "2b", 0, 0, 0], ["Sc", "2c", "1/3", "2/3", 0.25], ["Np", "2d", "2/3", "1/3", 0.25], ["O", "12i", 0.0074, 0.3634, 0.6415]]}}, "notes_on_the_results": {"notes": ["The lowest orders that were compared lie within 1 meV per magnetic atom of each other, so in this method the crystal would order only below about 10 K, if at all, unless other pairs of spins couple more strongly.", "Through its 6 O, La shares corners with 6 Sc and 6 Np. Through its 6 O, Sc shares edges with 3 Np, and corners with 6 La. Through its 6 O, Np shares edges with 3 Sc, and corners with 6 La.", "The formation energy is relative to double hcp La, hcp Sc (ferromagnetic in r²SCAN, unlike the real metal; the moments lower that metal by about 40 meV per Sc atom), α-Np and O₂ molecules.", "The magnetic order is undecided, since the lowest states are too close to rank with confidence.", "The band gap is direct, at a point near k = (0.29, 0, 0). Both edges of the gap belong to the majority spin. The valence bands are as high at Γ, to within 0.01 eV. r²SCAN puts the filled 5f levels of neptunium too high and the empty ones too low, so the real gap may be much wider than r²SCAN's, as it was by 1.5 to 2 eV in our tests of three dioxides. Here k is in the reciprocal axes of the conventional cell."]}, "run_times": {"relaxation_and_ground_state": ["The learned potential PET-OMat, first guess at the structure, which DFT may not use (18 atoms): 9 s on 4 vCPUs (AMD EPYC).", "r²SCAN single point, 4 runs (18 atoms): from 13 s (32 k-points, light settings) to 46 s (32 k-points, spin-polarised, light settings) on 4 vCPUs (Intel Xeon), summing to 2.0 min.", "r²SCAN single point, 12 runs (spin-polarised): from 11 s to 43 s (both of those: 36 atoms, 16 k-points, light settings) on 16 vCPUs, summing to 4.4 min.", "r²SCAN relaxation (18 atoms, 48 k-points, spin-polarised, 5 steps): 31 s on 16 vCPUs (Intel Xeon).", "r²SCAN single point with band energies, 2 runs (18 atoms, 196 k-points, spin-polarised): 18 s (bands at 37 k-points) and 35 s (bands at 22 k-points) on 16 vCPUs.", "r²SCAN single point with band energies (18 atoms, 32 k-points, bands at 14 k-points, spin-polarised): 49 s on 4 vCPUs (Intel Xeon).", "r²SCAN+SOC single point with band energies, 2 runs (18 atoms, 32 k-points): 94 s (with a search for the band edges over many further k-points) and 1.7 min (bands at 14 k-points) on 16 vCPUs.", "Together these used 2.6 vCPU-hours."]}}